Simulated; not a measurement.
{"formula": "BaNdCuO2(BO3)", "space_group": "P4bm", "property": "magnetic ground state among collinear orders", "method": {"name": "r²SCAN", "program": "our DFT code", "known_error": "On insulators without a U in our tests, it told rightly whether a magnet has a net moment or is an antiferromagnet in 124 of 135, missed measured ordered moments by 0.4 μB on average, and gave an order to 9 of 22 that really have none. Its competing phases and elements may have used one too. Put on one zero, their energies agreed within 0.13 meV per atom in nine of ten, but about one magnetic run in fifty ended in another state."}, "notes": ["The moments are spins alone, and a site's is that within a sphere whose radius is about 0.4 of its atom's shortest bond.", "Nd is calculated as trivalent, with its 4f electrons held in the core, so their moment and levels are left out. Its PAW file is pslibrary's, regenerated with an added f projector that was set by agreement with VASP."], "caution": "Some of these results are doubtful; see the notes after them.", "values": {"magnetic_order_without_4f_moments": "antiferromagnetic", "kind_of_order_is_decided_in_this_method": true, "net_moment_without_4f_moments_μB_per_formula_unit": 0.0, "site_moments_without_4f_moments_μB": {"Cu": [0.51, -0.51]}, "list_of_orders": [{"order": "spins opposed in all of the Cu–Cu pairs at 3.90 Å, none at 5.51 Å and all at 7.52 Å", "energy_meV_per_magnetic_atom": -72}, {"order": "the ground state's order (spins opposed in all of the Cu–Cu pairs at 3.90 Å, none at 5.51 Å and none at 7.52 Å)", "energy_meV_per_magnetic_atom": -72}, {"order": "spins opposed in half of the Cu–Cu pairs at 3.90 Å, half at 5.51 Å and all at 7.52 Å", "energy_meV_per_magnetic_atom": -14.8}, {"order": "spins opposed in half of the Cu–Cu pairs at 3.90 Å, half at 5.51 Å and none at 7.52 Å", "energy_meV_per_magnetic_atom": -14.8}, {"order": "parallel spins (0.2 μB on Cu)", "energy_meV_per_magnetic_atom": 0}]}, "structure": {"cell": {"a": 5.519, "c": 7.502}, "sites": [["Ba", "2a", 0, 0, 0], ["Nd", "2a", 0, 0, 0.4936], ["Cu", "2b", 0.5, 0, 0.2706], ["B", "2b", 0.5, 0, 0.7592], ["O", "2b", 0.5, 0, 0.9438], ["O", "4c", 0.1553, 0.6553, 0.6711], ["O", "4c", 0.2524, 0.7524, 0.287]], "relaxed_in": "r²SCAN", "starting_structure": "a calculated one from the Materials Project"}, "ground_state": {"method": "r²SCAN", "program": "our DFT code", "energy_above_hull_meV_per_atom": 0}, "notes_on_the_results": {"notes": ["By their coarse meshes of k-points, the list's energies can be several meV off.", "Spins are opposed in all of the Cu–Cu pairs at 3.90 Å and in none at 5.52 Å. The spins form alternating (100) layers, 2.8 Å apart. The pairs that O bridges at over 140° are Cu–O–Cu at 3.90 Å (173°), all opposed.", "This is the lowest state found from 11 collinear starts. The list's distances and energies, per Cu, are from rougher runs with fewer k-points, on the structure relaxed from parallel spins. With the two compared states relaxed and with the full k-points, this state lies 80 meV per Cu below the state without moments. The order that is lowest in the list has no final run to set against this one, so the pattern of the opposed spins is in doubt. The list leaves out further states, from +5.5 up. In the list, the state at 0 is a metal.", "Without a U, the gap in r²SCAN of a compound with moments on an open d shell can be several times too narrow."]}}